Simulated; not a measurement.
{"material": "amorphous Al₇₄P₂₆ oxide", "family": "silicate glasses and oxynitrides", "design": {"base": "Al", "second": "P", "second_percent": 26, "third": null, "third_percent": 0, "fourth": null, "fourth_percent": 0, "nitrogen": 0}, "nominal_atomic_percent": {"Al": 26.81, "O": 63.77, "P": 9.42}, "method": "One cell of this glass, which learned potentials quenched from the melt and DFT then relaxed. One cell's values scatter about the glass's. Springs kept the hot anions from pairing. So fast a quench leaves more disorder than a real glass has, and the composition may really crystallise or unmix. VASP then calculated the cells in r²SCAN+rVV10 at one k-point, without spin. A cell counts as relaxed if no force is over 0.15 eV/Å. A learned potential proposes how the ions follow a strain or a field, and directions in which it slides are pinned. That can leave one cell's modulus a fifth too high. The moduli are Voigt's averages, an upper bound. Neighbours are counted within 1.32 times the cation's usual distance to its three nearest anions, and their means are over the cations. The mean bond length averages each kind of bond's median. The formation energy is from the elements' crystals and molecules, whose runs had their own cutoff and k-meshes, with no correction. The electrons' responses are plain r²SCAN's. The spectrum is of independent electrons on a finer mesh, with the empty bands raised by HSE06's shift. Tauc's line is fitted where α is 30,000 to 200,000 per cm, and no gap is given where it ends well below the cells' lowest transitions. The index is at 633 nm, from ε∞ in a finite field, with that spectrum's dispersion.", "check_against_measurements": {"summary": "Against measurements on dense films and bulk glasses of oxides and oxynitrides, this method's mean error, and its root-mean-square error in a change, were: density 1% low and 5% (45 cases); Young's modulus 18% low and 21% (29 cases); index 1% high and 3% (34 cases); dielectric constant κ 3% low and 37% (76 cases); Tauc gap 13% low and 23% (31 cases, and 1 with no value). Over amorphous materials of all sorts, they were 1% high and 2% for 50 bond lengths, and 1% high and 13% for 53 coordination numbers. No formation energy or thermal conductivity was compared.", "properties": {"density": {"bar": "met", "least_change_taken_as_resolved": "12%"}, "Young's modulus": {"bar": "missed, with an error in a change of 21% (23% among films), against a bar of 11% and 64% for predicting no change", "least_change_taken_as_resolved": "26%"}, "refractive index": {"bar": "missed, with an error in a change of 4.1% among films, against a bar of 3.5% and 19% for predicting no change", "least_change_taken_as_resolved": "7%"}, "dielectric constant κ": {"bar": "missed, with an error in a change of 37% (45% among films), against a bar of 15% and 90% for predicting no change", "least_change_taken_as_resolved": "45%"}, "Tauc gap": {"bar": "missed, with an error in a change of 23%, against a bar of 9% and 39% for predicting no change", "least_change_taken_as_resolved": "26%"}, "mean bond length": {"bar": "missed, with an error in a change of 2.7% among films, against a bar of 2% and 22% for predicting no change", "least_change_taken_as_resolved": "4%"}, "mean coordination number": {"bar": "missed, with an error in a change of 13% (15% among films), against a bar of 10% and 69% for predicting no change", "least_change_taken_as_resolved": "17%"}}}, "atoms_in_the_cell": {"Al": 27, "O": 63, "P": 9}, "density_g_per_cm3": 2.952, "youngs_modulus_gpa": 107.158, "mean_coordination": 4.333, "mean_bond_length_angstrom": 1.732, "formation_energy_ev_per_atom": -3.001, "static_dielectric_constant": 6.932, "refractive_index": 1.614, "tauc_gap_ev": 6.262, "bulk_modulus_gpa": 76.837, "shear_modulus_gpa": 42.269, "electronic_dielectric_constant": 2.573, "hse06_gap_between_levels_at_gamma_ev": 5.664, "failures": [], "structure_from_the_learned_potential": {"cubic_cell_side_angstrom": 10.424, "positions_angstrom": {"Al": [[2.482, 1.023, 10.218], [6.987, 7.083, 9.696], [7.524, 9.948, 0.69], [4.592, 8.823, 6.836], [0.683, 0.133, 7.715], [5.762, 4.651, 10.027], [1.059, 5.238, 8.979], [3.877, 6.231, 5.663], [5.381, 2.691, 4.636], [3.142, 8.711, 1.175], [3.41, 3.345, 9.075], [6.0, 8.06, 2.223], [1.098, 1.006, 2.576], [3.712, 6.797, 8.91], [6.054, 1.844, 1.063], [9.413, 3.008, 8.533], [10.151, 7.493, 5.269], [3.48, 3.511, 1.792], [7.158, 0.637, 3.722], [4.105, 0.422, 2.853], [8.256, 4.365, 0.666], [0.074, 4.479, 6.062], [10.162, 0.511, 9.989], [0.714, 3.124, 0.721], [9.363, 5.605, 3.315], [5.245, 0.557, 8.87], [0.194, 6.33, 0.928]], "O": [[4.16, 4.055, 0.216], [9.732, 7.617, 3.451], [5.611, 4.067, 3.512], [7.787, 3.215, 7.982], [10.111, 5.731, 4.928], [2.681, 0.079, 1.333], [3.275, 5.063, 2.625], [1.619, 3.845, 5.584], [2.943, 2.726, 7.422], [7.874, 10.189, 5.051], [6.302, 0.623, 10.225], [1.867, 2.693, 9.854], [3.878, 4.642, 6.26], [10.32, 1.589, 3.821], [9.439, 3.181, 5.552], [8.797, 9.999, 10.012], [6.715, 3.448, 0.776], [2.703, 7.534, 2.413], [4.489, 1.992, 1.954], [5.433, 3.679, 8.477], [0.228, 1.361, 1.001], [0.087, 8.059, 1.119], [1.9, 2.723, 2.095], [0.157, 6.804, 9.355], [7.616, 5.555, 3.864], [6.722, 8.276, 0.584], [0.448, 9.767, 2.792], [9.058, 5.704, 1.519], [0.032, 4.298, 7.858], [8.316, 7.541, 8.568], [6.049, 1.414, 7.56], [6.675, 8.502, 3.794], [2.501, 6.394, 4.573], [5.437, 0.97, 4.083], [7.43, 5.402, 9.958], [10.203, 9.056, 7.912], [5.377, 6.267, 4.754], [5.354, 6.37, 9.392], [0.918, 5.873, 2.62], [6.223, 3.315, 6.054], [3.65, 2.574, 4.986], [3.533, 9.353, 5.535], [1.385, 10.412, 9.335], [10.026, 1.397, 8.345], [7.843, 2.221, 4.0], [8.433, 7.871, 5.627], [3.985, 1.574, 9.515], [4.645, 9.487, 8.377], [2.463, 0.281, 3.873], [5.811, 6.294, 2.313], [8.522, 9.271, 2.121], [10.347, 6.868, 7.004], [3.878, 7.228, 7.118], [9.44, 3.323, 10.292], [0.968, 4.892, 0.283], [6.205, 8.695, 6.226], [7.038, 0.713, 2.003], [9.509, 3.785, 3.051], [2.766, 5.246, 8.683], [1.619, 0.404, 6.279], [3.061, 7.835, 10.133], [1.108, 8.733, 5.132], [4.653, 9.238, 2.14]], "P": [[2.36, 6.2, 3.055], [6.385, 2.895, 7.5], [7.306, 8.767, 5.186], [9.898, 8.721, 2.362], [2.986, 3.423, 6.077], [6.123, 5.524, 3.635], [9.307, 2.676, 4.109], [9.802, 7.622, 8.227], [2.133, 9.86, 5.193]]}}, "structure_relaxed_by_dft": {"cubic_cell_side_angstrom": 10.427, "positions_angstrom": {"Al": [[2.49, 1.032, 10.234], [6.989, 7.09, 9.684], [7.519, 9.954, 0.69], [4.591, 8.817, 6.835], [0.686, 0.141, 7.724], [5.766, 4.658, 10.022], [1.064, 5.232, 8.992], [3.886, 6.225, 5.662], [5.343, 2.696, 4.636], [3.158, 8.71, 1.175], [3.419, 3.347, 9.079], [6.009, 8.045, 2.221], [1.095, 1.013, 2.589], [3.714, 6.789, 8.908], [6.048, 1.847, 1.055], [9.406, 3.01, 8.528], [10.153, 7.504, 5.264], [3.483, 3.514, 1.789], [7.15, 0.671, 3.721], [4.101, 0.418, 2.841], [8.255, 4.366, 0.651], [0.061, 4.51, 6.082], [10.16, 0.521, 9.996], [0.714, 3.13, 0.733], [9.369, 5.604, 3.314], [5.246, 0.556, 8.87], [0.186, 6.335, 0.926]], "O": [[4.17, 4.057, 0.217], [9.719, 7.632, 3.452], [5.605, 4.056, 3.506], [7.782, 3.218, 7.973], [10.11, 5.744, 4.926], [2.7, 0.073, 1.336], [3.261, 5.064, 2.616], [1.602, 3.857, 5.619], [2.939, 2.723, 7.432], [7.843, 10.184, 5.026], [6.299, 0.617, 10.227], [1.876, 2.703, 9.872], [3.87, 4.639, 6.264], [10.352, 1.593, 3.855], [9.446, 3.202, 5.558], [8.795, 10.014, 10.017], [6.721, 3.443, 0.759], [2.721, 7.535, 2.411], [4.49, 1.993, 1.953], [5.429, 3.686, 8.472], [0.232, 1.365, 1.009], [0.071, 8.061, 1.12], [1.907, 2.718, 2.105], [0.161, 6.801, 9.359], [7.619, 5.527, 3.859], [6.728, 8.271, 0.584], [0.442, 9.775, 2.785], [9.058, 5.695, 1.52], [0.023, 4.305, 7.875], [8.334, 7.543, 8.573], [6.044, 1.421, 7.568], [6.706, 8.429, 3.79], [2.514, 6.395, 4.569], [5.427, 0.981, 4.087], [7.435, 5.412, 9.955], [10.232, 9.05, 7.927], [5.381, 6.238, 4.754], [5.358, 6.371, 9.382], [0.915, 5.899, 2.623], [6.208, 3.306, 6.048], [3.618, 2.576, 4.996], [3.52, 9.354, 5.548], [1.385, 0.012, 9.347], [10.025, 1.401, 8.345], [7.883, 2.224, 3.985], [8.446, 7.898, 5.649], [3.99, 1.575, 9.518], [4.651, 9.489, 8.371], [2.461, 0.272, 3.874], [5.815, 6.277, 2.31], [8.521, 9.286, 2.117], [10.357, 6.869, 7.005], [3.877, 7.221, 7.118], [9.443, 3.32, 10.29], [0.964, 4.896, 0.293], [6.19, 8.677, 6.199], [7.02, 0.714, 2.005], [9.56, 3.787, 3.061], [2.771, 5.238, 8.692], [1.601, 0.399, 6.272], [3.07, 7.829, 10.136], [1.106, 8.735, 5.118], [4.666, 9.232, 2.152]], "P": [[2.362, 6.207, 3.052], [6.38, 2.9, 7.495], [7.302, 8.754, 5.175], [9.893, 8.731, 2.36], [2.971, 3.427, 6.092], [6.128, 5.509, 3.63], [9.338, 2.684, 4.119], [9.816, 7.623, 8.231], [2.129, 9.862, 5.192]]}}, "run_times": ["melt and quench on the learned potential PET-MAD-S 1.6 (with VASP's single points, to correct its pressure), 6 runs (99 to 100 atoms): 3,727 to 7,573 s each on 4 vCPUs (AMD EPYC, Intel Xeon).", "r²SCAN+rVV10 relaxation in VASP, 6 runs (99 to 100 atoms): 205 to 643 s each on 16 vCPUs (AMD EPYC, Intel Xeon).", "r²SCAN response to a field in VASP, 4 runs (99 to 100 atoms): 425 to 1,529 s each on 16 vCPUs (AMD EPYC, Intel Xeon).", "r²SCAN+rVV10 force constants in VASP, 4 runs (99 to 100 atoms): 342 to 653 s each on 16 vCPUs (AMD EPYC, Intel Xeon).", "r²SCAN+rVV10 elastic constants in VASP, 6 runs (99 to 100 atoms): 582 to 946 s each on 16 vCPUs (AMD EPYC, Intel Xeon).", "HSE06 levels in VASP, 4 runs (99 to 100 atoms): 113 to 148 s each on 16 vCPUs (AMD EPYC).", "r²SCAN optical spectrum in VASP, 4 runs (99 to 100 atoms): 308 to 671 s each on 16 vCPUs (AMD EPYC, Intel Xeon).", "r²SCAN response to a field in VASP (again, by damped steps, as the Born charges had missed their sum rule) (100 atoms): 1,189 s on 16 vCPUs (AMD EPYC)."]}